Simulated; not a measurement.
{"formula": "In3Al5O12", "space_group": "Ia-3d", "property": "lattice thermal conductivity", "of": {"temperature_K": 300}, "method": {"name": "the phonons' Boltzmann equation with three-phonon, four-phonon and isotope scattering, and wave-like tunnelling between branches, on forces from r²SCAN", "program": "The DFT code, phono3py 4.13 and FourPhonon 1.3, with our own scripts for the force constants", "known_error": "In our test of r²SCAN near 300 K on 44 crystals that are bonded in three dimensions, it lay typically 13% above single crystals' measured values and 50% above polycrystals', and one in ten was off by a factor of 2."}, "notes": ["The crystal is taken as perfectly ordered, and any mixing of its elements on one kind of site, as in a solid solution, would usually lower the conductivity, and greatly if their masses differ widely.", "The conductivity is a mean over directions, for the perfect lattice as it is at 0 K, whether or not that survives to this temperature.", "The force constants were fitted to the forces in 18 randomly displaced supercells, with Born charges found by perturbation theory with r²SCAN.", "The strongest bonds set the cubic forces' share, which says little of a loosely held atom.", "The carriers' medians are weighted by the heat that each mode carries, and that of the free path needn't be the product of the other two. These medians follow whichever modes still carry the heat, so more scattering can raise them.", "Branches are counted from the lowest at each wavevector.", "The phonons' mesh has 125 wavevectors, and a listed mode's share of the heat is that of all its equivalent wavevectors together. The modes nearest Γ also stand for the longer waves that the mesh misses, so their shares, and those of the lowest frequencies, depend on the mesh.", "Tunnelling between branches is in the conductivity, and is left out of the shares of the heat and of the medians.", "Wavevectors q are in the reciprocal axes of the conventional cell.", "The remaining notes are on the crystal's structure and ground state.", "The gap in r²SCAN is typically 20 to 30% too narrow, by our tests."], "values": {"conductivity_W_per_m_K": 3.4, "isotopically_pure_conductivity_W_per_m_K": 3.6, "conductivity_in_100_nm_grains_W_per_m_K": 2.8, "frequency_below_which_heat_is_carried_in_100_nm_grains_cm-1": {"50%": 62, "90%": 375}, "percent_of_heat_by_the_lowest_three_branches_in_100_nm_grains": 64, "lattice_thermal_diffusivity_mm2_per_s": 1.2, "isochoric_heat_capacity_MJ_per_m3_K": 2.81, "heat_carriers": {"median_free_path_nm": 32, "median_speed_km_per_s": 3.7, "median_lifetime_ps": 6.8, "percent_of_heat_capacity_that_carries_half_the_heat": 0.25}, "frequency_below_which_heat_is_carried_cm-1": {"50%": 59, "90%": 301}, "percent_of_heat_by_frequency_cm-1": {"0 to 50": 32, "50 to 100": 47, "100 to 150": 3, "150 to 200": 4, "200 to 250": 2, "250 to 300": 3, "300 to 350": 2, "350 to 400": 2, "400 to 450": 2, "over 450": 4}, "percent_of_heat_by_branch": {"1": 21, "2": 32, "3": 21, "4": 1, "5": 0, "6": 3, "7 to 240": 22}, "modes_that_carry_the_most_heat": [{"branch": 3, "at": "q = (1/5, 1/5, 0)", "equivalent_wavevectors": 12, "frequency_cm-1": 59, "speed_km_per_s": 7.0, "lifetime_ps": 8.0, "percent_of_heat": 16.5}, {"branch": 2, "at": "q = (1/5, 1/5, 0)", "equivalent_wavevectors": 12, "frequency_cm-1": 34, "speed_km_per_s": 4.1, "lifetime_ps": 22, "percent_of_heat": 16.2}, {"branch": 1, "at": "q = (1/5, 1/5, 0)", "equivalent_wavevectors": 12, "frequency_cm-1": 31, "speed_km_per_s": 3.7, "lifetime_ps": 15, "percent_of_heat": 9.3}, {"branch": 2, "at": "q = (2/5, 1/5, 1/5)", "equivalent_wavevectors": 24, "frequency_cm-1": 56, "speed_km_per_s": 3.6, "lifetime_ps": 8.3, "percent_of_heat": 6.8}, {"branch": 1, "at": "q = (2/5, 1/5, 1/5)", "equivalent_wavevectors": 24, "frequency_cm-1": 53, "speed_km_per_s": 3.3, "lifetime_ps": 6.3, "percent_of_heat": 4.3}, {"branch": 3, "at": "q = (2/5, 0, 0)", "equivalent_wavevectors": 6, "frequency_cm-1": 79, "speed_km_per_s": 5.8, "lifetime_ps": 6.0, "percent_of_heat": 3.5}, {"branch": 2, "at": "q = (2/5, 0, 0)", "equivalent_wavevectors": 6, "frequency_cm-1": 47, "speed_km_per_s": 3.8, "lifetime_ps": 12, "percent_of_heat": 3.0}, {"branch": 1, "at": "q = (2/5, 0, 0)", "equivalent_wavevectors": 6, "frequency_cm-1": 47, "speed_km_per_s": 3.8, "lifetime_ps": 12, "percent_of_heat": 3.0}], "heat_capacity_weighted_anharmonic_linewidth_percent_of_frequency": 3.2, "cubic_forces_at_classical_thermal_displacements_percent_of_harmonic": 13, "four_phonon_percent_of_heat_carrying_phonons_scattering": 6, "tunnelling_percent_of_conductivity": 41}, "structure": {"cell": {"a": 11.834}, "sites": [["In", "24c", 0.125, 0, 0.25], ["Al", "16a", 0, 0, 0], ["Al", "24d", 0.375, 0, 0.25], ["O", "96h", 0.0287, 0.0521, 0.6499]], "relaxed_in": "r²SCAN", "starting_structure": "a calculated one from the Alexandria database"}, "ground_state": {"method": "r²SCAN", "program": "dft", "energy_above_hull_meV_per_atom": 48, "magnetic_order": "none"}, "notes_on_the_results": {"notes": ["The conductivity would be 4% higher without four-phonon scattering, and unchanged in the relaxation-time approximation.", "Our own correction for the longest sound waves, which phono3py's mesh samples poorly, gives 13% of the conductivity.", "The grains' walls are taken to scatter every phonon. The conductivity in grains includes 1.4 W/(m K) of tunnelling, which was calculated again with the walls' scattering added to the modes' widths.", "Tunnelling isn't calculated again for the mean values without four-phonon scattering and with one isotope of each element, but is held at 1.4 W/(m K).", "By the fitted force constants, the lowest optical mode at Γ is 94 cm⁻¹, with 86% of its kinetic energy on In; and the lowest mode of the waves that double the cell, at N, is 69 cm⁻¹, moving the atoms mostly across the wavevector, with 65% of its kinetic energy on In, 22% on O and 13% on Al. A mode can be low because its atoms are heavy, so these shares needn't show which atom is held most loosely.", "A separate calculation of its harmonic spectrum, by frozen waves, found no imaginary mode at its own wavevectors."]}, "run_times": {"this_property": ["Drawing of randomly displaced supercells: 4 s on 4 vCPUs (AMD EPYC).", "r²SCAN single point, 22 runs: from 22 s (240 atoms, 2 k-points) to 81 s (400 atoms, 2 k-points) on 16 vCPUs (AMD EPYC), summing to 14 min.", "r²SCAN DFPT permittivity and Born charges with their ground state (80 atoms, 3×3×3 k-mesh, further k-points of its own for the field's response): 43 s on 16 vCPUs (AMD EPYC).", "phono3py and FourPhonon, phonon Boltzmann transport with three-phonon scattering and randomly sampled four-phonon processes, after a fit of force constants to given forces (80 atoms, 125 three-phonon q-points): 31 min on 32 vCPUs (AMD EPYC).", "Together these used 21 vCPU-hours."]}}